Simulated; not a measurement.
{"formula": "NiIr2", "space_group": "Cmcm", "property": "relaxed structure and formation energy", "method": {"name": "r²SCAN", "program": "our DFT code", "known_error": "On magnetic metals in our tests, it missed measured formation enthalpies by 0.08 eV per atom and volumes by 2% on average. Its competing phases and elements may have used any of our builds. Put on one zero, their energies agreed within 0.13 meV per atom in nine of ten, but about one magnetic run in fifty ended in another state."}, "notes": ["A learned potential took the relaxation's first steps, and DFT finished it. No distortion of lower symmetry was looked for, except any that an order of spins or orbitals brings, so the crystal may be unstable against one.", "The values with spin–orbit coupling rest on a further run, with no atom moved and the spins started along c. All the others leave it out. In our tests on six compounds, our DFT code and VASP differed by 0.01 eV per atom on average in the coupling's effect on the formation energy.", "The hull is built from a list of measured and predicted phases of these elements, in the same method. Most of those were relaxed by a learned potential and then loosely by DFT, which in a few left the potential's cell as it was.", "In our tests the cohesive energies of 22 transition metals missed by 0.4 eV per atom on average, and a compound carries its elements' errors in proportion.", "The states at the Fermi level are averaged over about 0.1 eV.", "The formation energy is relative to ferromagnetic fcc Ni and fcc Ir."], "caution": "Some of these results are doubtful; see the notes after them.", "values": {"formation_energy_eV_per_atom": 0.057, "energy_above_hull_meV_per_atom": 71, "cohesive_energy_eV_per_atom": 6.24, "band_gap_eV": 0.0, "states_at_fermi_level_per_eV_per_atom": 1.14, "unenhanced_sommerfeld_coefficient_mJ_per_K2_per_mol_of_atoms": 2.68, "density_g_per_cm3": 18.74, "volume_Å3_per_atom": 13.09, "magnetic_order": "antiferromagnetic", "kind_of_order_is_decided_in_this_method": false, "net_moment_μB_per_formula_unit": 0.0, "formation_energy_with_spin_orbit_eV_per_atom": 0.043, "band_gap_with_spin_orbit_eV": 0.0, "states_at_fermi_level_with_spin_orbit_per_eV_per_atom": 1.17, "dimensions_of_bonding": 3, "is_polar": false, "nearest_neighbours_Å": {"Ir–Ir": 2.58, "Ni–Ir": 2.61}, "neighbours": {"Ni": "10 Ir (2 at 2.61, 6 at 2.63 and 2 at 2.66 Å) and 2 Ni at 2.68 Å [anticuboctahedron]", "Ir": "7 Ir (1 at 2.58, 4 at 2.66 and 2 at 2.70 Å) and 5 Ni (1 at 2.61, 3 at 2.63 and 1 at 2.66 Å) [anticuboctahedron]"}, "lowest_mixture_of_other_formulas": [{"formula": "NiIr", "space_group": "I4_1/amd", "share_of_atoms": 0.667, "formation_energy_eV_per_atom": -0.021, "structure_is_from": "Alexandria"}, {"formula": "Ir", "share_of_atoms": 0.333}], "energy_above_that_mixture_meV_per_atom": 71}, "structure": {"cell": {"a": 7.895, "b": 4.563, "c": 4.359}, "sites": [["Ni", "4c", 0, 0.1717, 0.25], ["Ir", "8g", 0.1635, 0.6745, 0.25]], "relaxed_in": "r²SCAN", "before_relaxation": {"source": "a calculated one from the Alexandria database", "space_group": "Cmcm", "cell": {"a": 7.966, "b": 4.608, "c": 4.394}, "sites": [["Ni", "4c", 0, 0.1685, 0.25], ["Ir", "8g", 0.164, 0.6735, 0.25]]}}, "notes_on_the_results": {"notes": ["Another structure of this formula, one from Alexandria in space group Immm, lies 64 meV per atom below the crystal. That structure has a formation energy of −0.007 eV per atom and 13.0 Å³ per atom, and is listed with 3 atoms in its primitive cell. On its own mesh of k-points, that structure's gap is zero in r²SCAN.", "The magnetic order is undecided, since the lowest states are too close to rank with confidence. Only some starts reach its moments, and DFT often gives such a metal moments that the real one lacks, so this one's may not be real.", "Spin–orbit coupling takes its largest spin moment from 0.38 to 0.17 μB."]}, "run_times": {"relaxation_and_ground_state": ["The learned potential PET-OMat, first guess at the structure, which DFT may not use (6 atoms): 11 s on 4 vCPUs (AMD EPYC).", "Our DFT code, r²SCAN single point, 13 runs (6 atoms): from 7 s (560 k-points, light settings) to 23 s (560 k-points, spin-polarised, light settings) on 4 vCPUs (AMD EPYC), summing to 3.2 min.", "Our DFT code, r²SCAN single point, 10 runs (12 atoms, spin-polarised): from 9 s (280 k-points, light settings) to 31 s (378 k-points, light settings) on 16 vCPUs (AMD EPYC), summing to 2.8 min.", "Our DFT code, r²SCAN relaxation, 4 runs: from 6 s (6 atoms, 1,152 k-points, 4 steps) to 26 s (12 atoms, 576 k-points, spin-polarised, 4 steps) on 16 vCPUs, summing to 59 s.", "Our DFT code, r²SCAN single point with band energies (12 atoms, 576 k-points, bands at 254 k-points, spin-polarised): 28 s on 16 vCPUs (AMD EPYC).", "Our DFT code, r²SCAN single point with density of states (12 atoms, 128 k-points, 1,024-point k-mesh for the density of states, spin-polarised): 19 s on 16 vCPUs (AMD EPYC).", "Our DFT code, r²SCAN+SOC single point with density of states (12 atoms, 128 k-points, 1,024-point k-mesh for the density of states): 89 s on 16 vCPUs (AMD EPYC).", "Together these used 1.8 vCPU-hours."]}}